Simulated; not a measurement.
{"formula": "CuSbOSe", "space_group": "Aem2", "property": "orbital make-up of the electronic states", "method": {"name": "r²SCAN, with Löwdin's projections of the states", "program": "our DFT code", "known_error": "In our tests on 61 crystals, our DFT code and VASP agreed within 0.05 eV on a centre and 1 point on a share nine times in ten, but another choice of orbitals often changes a share by 10 to 60% of itself, and typically moves a centre by 0.1 eV, or by 0.3 for an early metal's d and 0.7 for a metal's p."}, "notes": ["Our DFT code projects the states on free atoms' orbitals, made orthogonal by Löwdin's method, and our own script averages over energy, so counts and shares are approximate.", "A shell's centre is the mean energy of the middle 80% of its filled states, over all its element's atoms, and its marks are the means around their 10% and 90% points. Its count includes its share of the bonds, so a formally empty shell has one too.", "What a shell has below the lowest energy that is counted, as in the 2s bands of N, O and F, is left out, so its count can be short.", "Energies are from the valence-band top, and states are counted down to −12 eV, or −17 for Sb 5s. A shell may have gaps between its marks, so its centre is a mean and needn't be a level. Weight in a distant band can pull a mark far out, and the centre too.", "The shares of the highest filled and the lowest empty state are means over any states that are degenerate with them. Those within 0.3 eV can differ, since a flatter band nearby can outweigh that state.", "The rest of the states lies in shells that aren't named, such as most elements' outer s, or in no orbital, as between the atoms. Most metals' empty p shells aren't projected on, so their neighbours' counts and shares take in part of that weight.", "These states are calculated without spin–orbit coupling, which would split Sb 5p and Se 4p.", "The remaining notes are on the crystal's structure and ground state.", "r²SCAN puts Cu's and Ag's filled d levels too high, so such a compound's gap is typically 0.6 to 1.1 eV too narrow, and can close."], "structure": {"cell": {"a": 8.858, "b": 5.559, "c": 5.834}, "sites": [["Cu", "4a", 0, 0, 0], ["Sb", "4c", 0.3662, 0.25, 0.1527], ["O", "4b", 0.5, 0, 0.5019], ["Se", "4c", 0.1693, 0.25, 0.7833]], "relaxed_in": "r²SCAN", "starting_structure": "a calculated one from the Open Quantum Materials Database"}, "values": {"filled_shells": {"Cu 3d": {"electrons_per_atom": 9.8, "centre_eV": -2.1, "lower_mark_eV": -3.6, "upper_mark_eV": -0.9}, "Sb 5s": {"electrons_per_atom": 1.7, "centre_eV": -8.06, "lower_mark_eV": -11.3, "upper_mark_eV": -2.4}, "Sb 5p": {"electrons_per_atom": 1.7, "centre_eV": -4.95, "lower_mark_eV": -7.0, "upper_mark_eV": -1.2}, "O 2p": {"electrons_per_atom": 5.0, "centre_eV": -5.05, "lower_mark_eV": -8.8, "upper_mark_eV": -2.8}, "Se 4p": {"electrons_per_atom": 4.8, "centre_eV": -3.65, "lower_mark_eV": -6.1, "upper_mark_eV": -0.8}}, "shares_within_0.3_eV_of_the_valence_band_top_percent": {"Se 4p": 46, "Cu 3d": 41, "Sb 5p": 5, "Sb 5s": 3, "O 2p": 3, "the rest": 3}, "shares_within_0.3_eV_of_the_conduction_band_bottom_percent": {"Sb 5p": 62, "Se 4p": 6, "Cu 3d": 4, "O 2p": 2, "the rest": 24}, "shares_of_the_highest_filled_state_percent": {"Se 4p": 46, "Cu 3d": 39, "Sb 5p": 6, "Sb 5s": 4, "O 2p": 3, "the rest": 3}, "shares_of_the_lowest_empty_state_percent": {"Sb 5p": 68, "Cu 3d": 4, "Se 4p": 4, "O 2p": 1, "the rest": 22}}, "ground_state": {"method": "r²SCAN", "program": "our DFT code", "energy_above_hull_meV_per_atom": 73, "magnetic_order": "none"}, "run_times": {"this_property": ["Our DFT code, r²SCAN single point with density of states (8 atoms, 196 k-points, 1,372-point k-mesh for the density of states): 28 s on 16 vCPUs (AMD EPYC)."]}}